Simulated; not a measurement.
{"formula": "GeV4S8", "space_group": "I-4m2", "property": "surface energy and band edges", "of": {"face": "(0 0 1)", "termination": "4 S, with 2 V at 0.23 Å beneath it as cut"}, "method": {"name": "r²SCAN on a slab, with HSE06 for the band edges that are marked so", "program": "dft", "known_error": "Magnets with a gap are untested, and on ten faces of other crystals ionisation energies were on average 0.8 eV too low in r²SCAN and 0.4 eV off in HSE06, and up to 1.7 and 1.1 too low."}, "notes": ["The slab was started in the crystal's magnetic order, and no other was tried at the face.", "The moments are sizes, for each element's outermost atoms, however deep those lie. Each is within a sphere whose radius is about 0.4 of its atom's shortest bond, so a change in that bond at the face changes the value by that alone.", "The cut breaks 8.3 V–S (2.56 Å) bonds per nm², for the two new faces together.", "The slab's atoms weren't shaken in DFT, so any distortion that orders the orbitals at the face may have been missed. In our tests with a U on six faces whose ions have a choice of orbitals, shaking lowered two surface energies, by 12 and 23%.", "The slab is bare and stoichiometric. A learned potential (PET-OMat) chose its cut and starting positions, from which r²SCAN relaxed it, with its middle held. A reconstruction may have been missed.", "The remaining notes are on the crystal's structure and ground state.", "r²SCAN can choose the wrong magnetic order, or give one to a crystal that really has none."], "caution": "The crystal's structure or ground state is in some doubt; see the notes after the results.", "structure": {"cell": {"a": 6.941, "c": 9.751}, "sites": [["Ge", "2a", 0, 0, 0], ["V", "8i", 0.2163, 0, 0.3938], ["S", "8i", 0.252, 0, 0.6262], ["S", "8i", 0.2683, 0, 0.1338]], "relaxed_in": "r²SCAN", "starting_structure": "a calculated one from the Materials Project", "slab": {"atoms": 130, "thickness_A": 24.4, "surface_cell": {"a": 9.75, "b": 9.88, "gamma": 90.0}}}, "values": {"surface_energy_J_per_m2": 0.33, "ionisation_energy_eV": 5.43, "electron_affinity_eV": 5.29, "ionisation_energy_hse06_eV": 6.0, "electron_affinity_hse06_eV": 4.96, "gap_at_face_eV": 0.14, "tensile_surface_stress_averaged_over_directions_N_per_m": 0.7, "outer_atoms_move_out_from_slab_middle_A": {"S": 0.05}, "moment_within_spheres_of_topmost_atoms_μB": {"V": 1.07}, "their_moment_within_spheres_in_the_crystal_μB": {"V": 1.37}}, "ground_state": {"method": "r²SCAN", "program": "dft", "energy_above_hull_meV_per_atom": 4, "magnetic_order": "antiferromagnetic"}, "notes_on_the_results": {"notes": ["The remaining notes are on the crystal's structure and ground state.", "The crystal's structure is within 0.1 Å of space group F-43m.", "The crystal's relaxation began in space group Imm2 with 13 atoms in the primitive cell, and ended within 0.03 Å of the higher symmetry of space group I-4m2.", "In its magnetic order, a distortion strains the crystal by up to 0.7% and shifts atoms by up to 0.03 Å, which is averaged out in the structure that is given.", "Calculated moments can open a gap as narrow as this crystal's in one that is really a metal, as r²SCAN's do in TaSe₂, though a real gap may also be wider."]}, "run_times": {"this_property": ["The learned potential PET-OMat, first guess at the structure, which DFT may not use (26 atoms): 14 s on 4 vCPUs (Intel Xeon).", "The learned potential PET-OMat, screening and relaxations of candidate slabs, 4 runs: from 96 s (at most 96 atoms, 1 face) to 5.4 min (at most 200 atoms, 6 faces) on 16 vCPUs, summing to 11 min.", "r²SCAN relaxation in a fixed cell, 5 runs (spin-polarised, cell with vacuum): from 2.1 min (52 atoms, 16 k-points, 7 steps) to 4.5 min (130 atoms, 9 k-points, 5 steps) on 16 vCPUs (Intel Xeon), summing to 16 min.", "r²SCAN single point, 10 runs (spin-polarised): from 24 s (26 atoms, 100 k-points) to 3.5 min (130 atoms, 9 k-points, cell with vacuum) on 16 vCPUs (Intel Xeon), summing to 16 min.", "r²SCAN single point with band energies, 4 runs (spin-polarised): from 7 s (26 atoms, 18 k-points, bands at 1 k-point) to 5.6 min (130 atoms, 9 k-points, bands at 14 k-points, cell with vacuum) on 16 vCPUs (Intel Xeon), summing to 11 min.", "HSE06 single point with band energies (26 atoms, 18 k-points, bands at 5 k-points, spin-polarised): 2.3 min on 16 vCPUs (AMD EPYC).", "HSE06 single point, 2 runs (spin-polarised, cell with vacuum): 8.3 min (78 atoms, 4 k-points) and 12 min (52 atoms, 9 k-points) on 16 vCPUs (Intel Xeon).", "Together these used 21 vCPU-hours.", "These runs were for 3 cuts of its faces together."]}}